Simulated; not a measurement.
{"formula": "YGaO3", "space_group": "Pnma", "property": "effective masses", "method": {"name": "r²SCAN without spin–orbit coupling or phonons, as the bare bands' conductivity masses, averaged over each edge's carriers at 300 K", "program": "The DFT code and BoltzTraP2 26.3.1"}, "notes": ["A carrier's mass is the harmonic mean over directions.", "The distance to the next band is the least at one k-point, among the states within 0.1 eV of the edge.", "The remaining notes are on the crystal's structure and ground state.", "The gap in r²SCAN is typically 20 to 30% too narrow, by our tests."], "caution": "Some of these results are doubtful; see the notes after them.", "structure": {"cell": {"a": 5.535, "b": 7.547, "c": 5.256}, "sites": [["Y", "4c", 0.0671, 0.25, 0.4821], ["Ga", "4a", 0, 0, 0], ["O", "4c", 0.4651, 0.25, 0.6057], ["O", "8d", 0.197, 0.5543, 0.6952]], "relaxed_in": "r²SCAN", "starting_structure": "a calculated one from the Materials Cloud three-dimensional crystals database, as copied in the data set Massive Atomic Diversity"}, "values": {"electron_mass_mₑ": 0.48, "electron_masses_by_direction_mₑ": {"along a": 0.42, "along c": 0.5, "along b": 0.53}, "electron_density_of_states_mass_mₑ": 0.48, "effective_density_of_conduction_states_at_300_K_per_cm3": 8.2e+18, "conduction_bottom_at": "Γ", "distance_to_the_next_conduction_band_eV": 1.67, "hole_mass_mₑ": 3.8, "hole_masses_by_direction_mₑ": {"along b": 2.4, "along a": 4.3, "along c": 7.4}, "hole_density_of_states_mass_mₑ": 4.8, "effective_density_of_valence_states_at_300_K_per_cm3": 2.7e+20, "valence_top_at": "Γ", "distance_to_the_next_valence_band_eV": 0.0}, "ground_state": {"method": "r²SCAN", "program": "dft", "energy_above_hull_meV_per_atom": 31, "magnetic_order": "none"}, "notes_on_the_results": {"on_the_method": {"known_error": "We have no test on bands as narrow as its holes', whose masses depend strongly on the functional, and whose real carriers often hop as small polarons, while in our tests the electrons' masses of 12 semiconductors were 8% off HSE06's."}}, "run_times": {"this_property": ["r²SCAN single point with band energies, 5 runs (20 atoms, 54 k-points): from 8 s (bands at 54 k-points) to 30 s (bands at 320 k-points) on 16 vCPUs (AMD EPYC), summing to 1.9 min.", "r²SCAN single point with band energies (20 atoms, 54 k-points, bands at 36 k-points): 15 s on 4 vCPUs (AMD EPYC).", "BoltzTraP2, band interpolation and Boltzmann transport (20 atoms, 10 bands, 590 irreducible k-points): 19 s on 4 vCPUs (AMD EPYC).", "Together these used 32 vCPU-minutes."]}}